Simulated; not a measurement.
{"material": "amorphous Hf₀.₈Si₀.₂O₂ on Si", "family": "amorphous insulators on silicon, germanium and other cubic channels", "design": {"channel": "Si", "host": "Hf", "guest": "Si", "share": 0.2, "nitrogen": 0}, "what": "one periodic stack of amorphous Hf₀.₈Si₀.₂O₂ and Si(001), with two interfaces", "formula": "Hf32O96Si96", "method": "A stack is periodic, with two abrupt interfaces on Si(001), and has no native oxide, interlayer, hydrogen or fixed charge. The insulator has just enough extra anions to take the electrons of the faces' cut bonds. The insulator was melted and quenched between the faces by the learned potential PET-MAD, with every mass set to 25 u, under restraints that keep the channel whole, its back bonds free of anions, the anions apart and the film unpolarised. Then r²SCAN relaxed it for up to about eight steps at one k-point, with the channel's inner planes held, and lined up the two sides by the potentials at their atoms. The insulator's edges are medians over 6 cells of the glass alone, which PET-MAD quenched and r²SCAN relaxed. They are from PBE0 with 1/ε∞ of exact exchange, in one snapshot of PET-MAD's zero-point and 300 K vibrations. The channel's edges are HSE06's at r²SCAN's lattice, with the valence edge raised as spin–orbit coupling raises r²SCAN's. The code is our DFT code, but for the channel's lattice and spin–orbit shift and the glass's ε∞, which are VASP's.", "check_against_measurements": {"summary": "This method failed its check, against internal photoemission from one group on 12 channels and photoemission from seven groups on silicon. Between channels, a change in the insulator's conduction edge over the channel's valence edge was 0.68 eV off (root mean square), where 0.5 was allowed and predicting no change gives 0.70. A change of insulator was 0.69 eV off for electrons, against 0.64, and 0.87 for holes, against 0.92. Without silica, both were about twice as far off as predicting no change. Against internal photoemission, the conduction edges of insulators other than silica lay 0.5 eV too low on silicon, on average, and 0.5 eV too high on germanium. Barriers for holes were 0.7 eV too high on average, and Al₂O₃'s and HfO₂'s on silicon 0.9 to 2.3 eV too high. Nine of the alloy channels weren't compared, SiGe among them. The channel's gap, which the barrier for electrons subtracts, is unchecked, as are the density, the permittivity and the bonds.", "properties": {}}, "caveats": ["The potential feels no long-range field, and it sets where the ions near the interface end up, and so the interface's dipole. Melting eight pairs again in r²SCAN moved their mean barriers by up to 0.7 eV, and the standard errors leave that out.", "A stack has a gap if r²SCAN gives it over 0.3 eV at its one k-point. The others are averaged in, and the mean is unsound if they are the majority.", "By our own rule, a cell is partly crystallised if its cations' strongest Bragg peak is over half a perfect crystal's. Glassy ones have 0.15 to 0.4 of it, and some lie between.", "The hybrid's gaps of these glasses can miss those of real films by about 2 eV either way. Silica's is 9.9 eV against a measured 8.9 (Afanas'ev and Stesmans, 2000)."], "against_photoemission": "This very pair wasn't compared. In the check's Hf₀.₇Si₀.₃O₂ on Si, the insulator's conduction edge over the channel's valence edge is 0.37 eV below the median of 2 series of measurements (whose values span 0.5 eV), and the barrier for holes is 1.20 eV above the median of 2 series of measurements (whose values span 0.6 eV). In the check's Hf₀.₉Si₀.₁O₂ on Si, the insulator's conduction edge over the channel's valence edge is 0.25 eV below one group's measured value, and the barrier for holes is 0.63 eV above one group's measured value. This design may miss by another amount.", "this_stack": {"electron_barrier_ev": 0.982, "hole_barrier_ev": 4.498, "r2scan_gap_at_one_k_point_ev": 1.152}, "mean_of_all_stacks": {"electron_barrier_ev": 1.78, "hole_barrier_ev": 3.702, "percent_with_a_gap": 90.0}, "partly_crystallised": false, "strongest_bragg_peak_of_the_cations": 0.257, "mean_atom_of_the_channel_faces": {"bonds_to_insulator_anions": 2.062, "bonds_to_insulator_cations": 0.0, "bonds_along_the_face": 0.0, "share_with_under_four_bonds": 0.0}, "largest_force_left_ev_angstrom": 0.084, "quench_ps": 13.8, "structure_from_learned_potential": {"lattice_angstrom": [[10.88, 0.0, 0.0], [0.0, 10.88, 0.0], [0.0, 0.0, 31.333]], "sites_fractional": [["Si", 0.9901, 0.9787, 0.4233], ["Si", 0.2656, 0.2724, 0.4391], ["Si", 0.0264, 0.5322, 0.432], ["Si", 0.2282, 0.7325, 0.4223], ["Si", 0.5266, 0.0351, 0.4438], ["Si", 0.7477, 0.2269, 0.4285], ["Si", 0.4707, 0.4831, 0.4394], ["Si", 0.7881, 0.7771, 0.4407], ["Si", 0.1272, 0.3767, 0.3927], ["Si", 0.3752, 0.1262, 0.3966], ["Si", 0.1225, 0.8697, 0.3805], ["Si", 0.3777, 0.6168, 0.3888], ["Si", 0.6251, 0.3805, 0.3955], ["Si", 0.8787, 0.1215, 0.3839], ["Si", 0.6233, 0.8741, 0.4001], ["Si", 0.8742, 0.6308, 0.3919], ["Si", 0.005, 0.2542, 0.3467], ["Si", 0.256, 0.0057, 0.3475], ["Si", 0.9927, 0.7441, 0.3436], ["Si", 0.2494, 0.4965, 0.3464], ["Si", 0.5002, 0.2517, 0.3502], ["Si", 0.7429, 0.9924, 0.3479], ["Si", 0.5044, 0.752, 0.3503], ["Si", 0.7479, 0.5018, 0.3496], ["Si", 0.125, 0.125, 0.3038], ["Si", 0.375, 0.375, 0.3038], ["Si", 0.125, 0.625, 0.3038], ["Si", 0.375, 0.875, 0.3038], ["Si", 0.625, 0.125, 0.3038], ["Si", 0.875, 0.375, 0.3038], ["Si", 0.625, 0.625, 0.3038], ["Si", 0.875, 0.875, 0.3038], ["Si", 0.0, 0.0, 0.2604], ["Si", 0.25, 0.25, 0.2604], ["Si", 0.0, 0.5, 0.2604], ["Si", 0.25, 0.75, 0.2604], ["Si", 0.5, 0.0, 0.2604], ["Si", 0.75, 0.25, 0.2604], ["Si", 0.5, 0.5, 0.2604], ["Si", 0.75, 0.75, 0.2604], ["Si", 0.125, 0.375, 0.217], ["Si", 0.375, 0.125, 0.217], ["Si", 0.125, 0.875, 0.217], ["Si", 0.375, 0.625, 0.217], ["Si", 0.625, 0.375, 0.217], ["Si", 0.875, 0.125, 0.217], ["Si", 0.625, 0.875, 0.217], ["Si", 0.875, 0.625, 0.217], ["Si", 0.0, 0.25, 0.1736], ["Si", 0.25, 0.0, 0.1736], ["Si", 0.0, 0.75, 0.1736], ["Si", 0.25, 0.5, 0.1736], ["Si", 0.5, 0.25, 0.1736], ["Si", 0.75, 0.0, 0.1736], ["Si", 0.5, 0.75, 0.1736], ["Si", 0.75, 0.5, 0.1736], ["Si", 0.125, 0.125, 0.1302], ["Si", 0.375, 0.375, 0.1302], ["Si", 0.125, 0.625, 0.1302], ["Si", 0.375, 0.875, 0.1302], ["Si", 0.625, 0.125, 0.1302], ["Si", 0.875, 0.375, 0.1302], ["Si", 0.625, 0.625, 0.1302], ["Si", 0.875, 0.875, 0.1302], ["Si", 0.9964, 0.0037, 0.0859], ["Si", 0.2563, 0.2461, 0.0875], ["Si", 0.9997, 0.5023, 0.0859], ["Si", 0.2494, 0.7467, 0.0846], ["Si", 0.5015, 0.999, 0.0847], ["Si", 0.7493, 0.2502, 0.0854], ["Si", 0.495, 0.5008, 0.0868], ["Si", 0.7454, 0.7567, 0.0867], ["Si", 0.1305, 0.3712, 0.0457], ["Si", 0.3844, 0.1301, 0.0416], ["Si", 0.1195, 0.8737, 0.0436], ["Si", 0.3707, 0.6179, 0.0388], ["Si", 0.6137, 0.3699, 0.045], ["Si", 0.8733, 0.1288, 0.0391], ["Si", 0.6232, 0.8758, 0.038], ["Si", 0.8718, 0.634, 0.0449], ["Si", 0.037, 0.2272, 0.001], ["Si", 0.236, 0.0138, 0.0038], ["Si", 0.9675, 0.7812, 0.9989], ["Si", 0.2644, 0.4638, 0.9965], ["Si", 0.4854, 0.2717, 0.9859], ["Si", 0.7636, 0.9917, 0.9933], ["Si", 0.5234, 0.7153, 0.9972], ["Si", 0.7291, 0.5155, 0.0076], ["O", 0.2512, 0.9388, 0.7876], ["Hf", 0.9845, 0.4552, 0.7328], ["O", 0.6075, 0.8063, 0.6499], ["O", 0.7177, 0.3504, 0.6187], ["O", 0.2066, 0.3595, 0.6186], ["O", 0.8633, 0.6727, 0.5732], ["Hf", 0.0317, 0.3454, 0.6175], ["Hf", 0.2033, 0.8313, 0.5982], ["O", 0.7586, 0.7878, 0.7441], ["O", 0.2727, 0.7006, 0.8985], ["O", 0.9395, 0.4375, 0.8126], ["O", 0.9214, 0.5015, 0.6232], ["O", 0.1776, 0.7984, 0.5357], ["O", 0.508, 0.5592, 0.4823], ["Hf", 0.4304, 0.4263, 0.755], ["O", 0.9761, 0.4803, 0.9101], ["Hf", 0.478, 0.6306, 0.5391], ["O", 0.1099, 0.0749, 0.7114], ["O", 0.6023, 0.324, 0.9561], ["O", 0.5577, 0.6925, 0.724], ["O", 0.0019, 0.3336, 0.5569], ["Hf", 0.5525, 0.2175, 0.8131], ["Hf", 0.6895, 0.1565, 0.6247], ["O", 0.5019, 0.0389, 0.4952], ["O", 0.1296, 0.1129, 0.991], ["O", 0.3409, 0.5957, 0.7497], ["O", 0.362, 0.0344, 0.6879], ["O", 0.1782, 0.1775, 0.7944], ["O", 0.8175, 0.0118, 0.6434], ["O", 0.9839, 0.9309, 0.7943], ["O", 0.5324, 0.4779, 0.7016], ["O", 0.0355, 0.2891, 0.9532], ["O", 0.4931, 0.6198, 0.8791], ["O", 0.8121, 0.2917, 0.9082], ["Hf", 0.6528, 0.2029, 0.9137], ["O", 0.9948, 0.1602, 0.6261], ["Hf", 0.224, 0.6645, 0.682], ["O", 0.3645, 0.7961, 0.7118], ["O", 0.7004, 0.5714, 0.6577], ["O", 0.7626, 0.6078, 0.8178], ["Hf", 0.8831, 0.3692, 0.5129], ["O", 0.9869, 0.1431, 0.8384], ["Hf", 0.4299, 0.0808, 0.5526], ["O", 0.8664, 0.8842, 0.9824], ["O", 0.0541, 0.0789, 0.5401], ["O", 0.0819, 0.0328, 0.4593], ["O", 0.1943, 0.8547, 0.6634], ["O", 0.3701, 0.3751, 0.4523], ["Hf", 0.7368, 0.5232, 0.5933], ["O", 0.8899, 0.8869, 0.4453], ["O", 0.3261, 0.9784, 0.5954], ["O", 0.0185, 0.8628, 0.6024], ["O", 0.2925, 0.8199, 0.4584], ["O", 0.4571, 0.79, 0.793], ["Hf", 0.6779, 0.3848, 0.6818], ["O", 0.9354, 0.6297, 0.7673], ["O", 0.1249, 0.781, 0.7337], ["Hf", 0.0719, 0.3068, 0.8247], ["Hf", 0.9359, 0.1348, 0.6861], ["Hf", 0.4145, 0.9527, 0.8184], ["O", 0.8084, 0.8988, 0.5507], ["O", 0.7491, 0.5267, 0.8956], ["Hf", 0.8768, 0.093, 0.7865], ["O", 0.2892, 0.9629, 0.958], ["O", 0.6396, 0.1299, 0.4387], ["Si", 0.2885, 0.8506, 0.5081], ["Hf", 0.3954, 0.0238, 0.9127], ["O", 0.7201, 0.1358, 0.807], ["Hf", 0.4565, 0.9277, 0.6425], ["Hf", 0.9195, 0.0224, 0.5798], ["Si", 0.1463, 0.0887, 0.5007], ["O", 0.4146, 0.2522, 0.5681], ["O", 0.0375, 0.3158, 0.6892], ["Hf", 0.1705, 0.24, 0.7345], ["O", 0.5429, 0.2513, 0.66], ["Si", 0.43, 0.7167, 0.7499], ["O", 0.607, 0.3323, 0.8615], ["Hf", 0.3687, 0.4101, 0.6], ["Si", 0.9121, 0.5834, 0.818], ["Si", 0.8353, 0.4336, 0.9217], ["Si", 0.4179, 0.7273, 0.9024], ["Hf", 0.7044, 0.6096, 0.7536], ["O", 0.2728, 0.0058, 0.5124], ["O", 0.7956, 0.4634, 0.7279], ["O", 0.4659, 0.1594, 0.9466], ["O", 0.7719, 0.7293, 0.49], ["O", 0.5685, 0.5266, 0.7883], ["O", 0.7423, 0.4531, 0.5358], ["O", 0.1346, 0.3995, 0.7672], ["O", 0.8195, 0.4533, 0.9723], ["O", 0.9514, 0.2303, 0.7547], ["O", 0.3703, 0.3669, 0.9805], ["O", 0.1455, 0.6606, 0.6211], ["Hf", 0.0941, 0.7265, 0.8983], ["O", 0.4089, 0.3341, 0.8075], ["O", 0.3466, 0.5434, 0.6578], ["O", 0.2052, 0.2195, 0.4846], ["O", 0.1485, 0.3472, 0.8793], ["O", 0.8261, 0.2489, 0.4715], ["O", 0.4456, 0.8636, 0.8799], ["O", 0.4651, 0.7535, 0.9507], ["O", 0.1871, 0.4857, 0.951], ["O", 0.1311, 0.6356, 0.444], ["O", 0.342, 0.2813, 0.7204], ["O", 0.4742, 0.0732, 0.7757], ["Si", 0.7746, 0.7591, 0.5413], ["O", 0.7777, 0.222, 0.6837], ["O", 0.5527, 0.0383, 0.6001], ["Hf", 0.9661, 0.6873, 0.6283], ["O", 0.0275, 0.7263, 0.9556], ["Hf", 0.2288, 0.9336, 0.7196], ["O", 0.0894, 0.8929, 0.8783], ["O", 0.337, 0.525, 0.5547], ["O", 0.7113, 0.0587, 0.95], ["O", 0.6477, 0.6944, 0.5591], ["O", 0.4149, 0.8015, 0.5293], ["Hf", 0.6171, 0.5151, 0.8536], ["Hf", 0.7359, 0.8881, 0.6857], ["Hf", 0.4914, 0.1557, 0.7118], ["O", 0.5788, 0.2861, 0.7484], ["O", 0.6006, 0.0192, 0.6866], ["O", 0.9009, 0.7822, 0.6792], ["O", 0.0673, 0.5701, 0.694], ["O", 0.5348, 0.5286, 0.5995], ["O", 0.6312, 0.6144, 0.9861], ["O", 0.3891, 0.7593, 0.6247], ["O", 0.8657, 0.9952, 0.727], ["Hf", 0.1242, 0.008, 0.8321], ["O", 0.7864, 0.1479, 0.5727], ["O", 0.9689, 0.4843, 0.4761], ["Si", 0.0935, 0.3972, 0.9245], ["Hf", 0.5182, 0.631, 0.657], ["Hf", 0.9504, 0.8117, 0.7451], ["O", 0.9973, 0.6592, 0.8491], ["O", 0.2897, 0.0448, 0.8616], ["O", 0.5276, 0.0937, 0.8647]]}, "structure_after_r2scan": {"lattice_angstrom": [[10.88, 0.0, 0.0], [0.0, 10.88, 0.0], [0.0, 0.0, 31.333]], "sites_fractional": [["Si", 0.9899, 0.9775, 0.4234], ["Si", 0.2679, 0.2743, 0.4387], ["Si", 0.0264, 0.5343, 0.4322], ["Si", 0.2276, 0.732, 0.4225], ["Si", 0.527, 0.0371, 0.4434], ["Si", 0.7477, 0.2266, 0.4287], ["Si", 0.4718, 0.4826, 0.4381], ["Si", 0.7876, 0.7794, 0.4399], ["Si", 0.1261, 0.3772, 0.3936], ["Si", 0.3759, 0.1272, 0.3968], ["Si", 0.1231, 0.8699, 0.3809], ["Si", 0.3777, 0.6176, 0.389], ["Si", 0.6266, 0.3802, 0.3957], ["Si", 0.8789, 0.1216, 0.3845], ["Si", 0.6231, 0.8756, 0.4004], ["Si", 0.8742, 0.6315, 0.3923], ["Si", 0.005, 0.254, 0.3468], ["Si", 0.2563, 0.0059, 0.3474], ["Si", 0.9931, 0.7445, 0.3436], ["Si", 0.2488, 0.4965, 0.3465], ["Si", 0.5009, 0.2521, 0.35], ["Si", 0.7436, 0.9928, 0.3479], ["Si", 0.5046, 0.7524, 0.35], ["Si", 0.7486, 0.502, 0.3493], ["Si", 0.125, 0.125, 0.3038], ["Si", 0.375, 0.375, 0.3038], ["Si", 0.125, 0.625, 0.3038], ["Si", 0.375, 0.875, 0.3038], ["Si", 0.625, 0.125, 0.3038], ["Si", 0.875, 0.375, 0.3038], ["Si", 0.625, 0.625, 0.3038], ["Si", 0.875, 0.875, 0.3038], ["Si", 0.0, 0.0, 0.2604], ["Si", 0.25, 0.25, 0.2604], ["Si", 0.0, 0.5, 0.2604], ["Si", 0.25, 0.75, 0.2604], ["Si", 0.5, 0.0, 0.2604], ["Si", 0.75, 0.25, 0.2604], ["Si", 0.5, 0.5, 0.2604], ["Si", 0.75, 0.75, 0.2604], ["Si", 0.125, 0.375, 0.217], ["Si", 0.375, 0.125, 0.217], ["Si", 0.125, 0.875, 0.217], ["Si", 0.375, 0.625, 0.217], ["Si", 0.625, 0.375, 0.217], ["Si", 0.875, 0.125, 0.217], ["Si", 0.625, 0.875, 0.217], ["Si", 0.875, 0.625, 0.217], ["Si", 0.0, 0.25, 0.1736], ["Si", 0.25, 0.0, 0.1736], ["Si", 0.0, 0.75, 0.1736], ["Si", 0.25, 0.5, 0.1736], ["Si", 0.5, 0.25, 0.1736], ["Si", 0.75, 0.0, 0.1736], ["Si", 0.5, 0.75, 0.1736], ["Si", 0.75, 0.5, 0.1736], ["Si", 0.125, 0.125, 0.1302], ["Si", 0.375, 0.375, 0.1302], ["Si", 0.125, 0.625, 0.1302], ["Si", 0.375, 0.875, 0.1302], ["Si", 0.625, 0.125, 0.1302], ["Si", 0.875, 0.375, 0.1302], ["Si", 0.625, 0.625, 0.1302], ["Si", 0.875, 0.875, 0.1302], ["Si", 0.9969, 0.0031, 0.0863], ["Si", 0.2572, 0.2454, 0.0877], ["Si", 0.0002, 0.5023, 0.0864], ["Si", 0.2496, 0.7459, 0.0851], ["Si", 0.5014, 0.9986, 0.085], ["Si", 0.7491, 0.2508, 0.086], ["Si", 0.4958, 0.5, 0.0871], ["Si", 0.7463, 0.7559, 0.087], ["Si", 0.1301, 0.371, 0.0464], ["Si", 0.3841, 0.1277, 0.0412], ["Si", 0.1192, 0.8714, 0.0442], ["Si", 0.3701, 0.6168, 0.0392], ["Si", 0.6142, 0.3693, 0.0451], ["Si", 0.8727, 0.1288, 0.0399], ["Si", 0.6231, 0.875, 0.0386], ["Si", 0.8732, 0.633, 0.0452], ["Si", 0.0375, 0.2251, 0.0027], ["Si", 0.2341, 0.012, 0.0056], ["Si", 0.968, 0.7805, 0.0004], ["Si", 0.2675, 0.4595, 0.9978], ["Si", 0.4871, 0.2676, 0.9897], ["Si", 0.7654, 0.9893, 0.9951], ["Si", 0.5245, 0.7135, 0.9986], ["Si", 0.7292, 0.5157, 0.009], ["O", 0.2491, 0.9376, 0.7888], ["Hf", 0.9817, 0.4504, 0.7351], ["O", 0.6067, 0.8058, 0.652], ["O", 0.7168, 0.3518, 0.6196], ["O", 0.2021, 0.3684, 0.6178], ["O", 0.8623, 0.6748, 0.5723], ["Hf", 0.0282, 0.3491, 0.6176], ["Hf", 0.2066, 0.8336, 0.5995], ["O", 0.7562, 0.7885, 0.7439], ["O", 0.2738, 0.6974, 0.9], ["O", 0.9388, 0.4367, 0.8128], ["O", 0.9195, 0.5062, 0.6242], ["O", 0.1793, 0.7981, 0.5376], ["O", 0.5093, 0.5603, 0.4814], ["Hf", 0.4311, 0.4232, 0.7562], ["O", 0.9774, 0.4781, 0.9116], ["Hf", 0.4799, 0.6309, 0.5376], ["O", 0.1115, 0.0749, 0.7125], ["O", 0.6037, 0.3181, 0.9581], ["O", 0.5544, 0.6869, 0.7259], ["O", 0.9958, 0.3369, 0.5577], ["Hf", 0.5526, 0.2134, 0.8142], ["Hf", 0.6906, 0.1569, 0.6254], ["O", 0.4957, 0.04, 0.4951], ["O", 0.13, 0.1121, 0.9914], ["O", 0.3408, 0.5905, 0.7538], ["O", 0.3655, 0.0281, 0.6885], ["O", 0.1782, 0.1766, 0.7954], ["O", 0.8204, 0.0121, 0.6434], ["O", 0.9814, 0.929, 0.795], ["O", 0.527, 0.4742, 0.701], ["O", 0.0339, 0.2876, 0.9547], ["O", 0.4952, 0.6171, 0.8806], ["O", 0.8118, 0.2899, 0.9094], ["Hf", 0.6529, 0.2003, 0.9161], ["O", 0.9972, 0.1617, 0.6262], ["Hf", 0.2182, 0.6633, 0.6834], ["O", 0.359, 0.789, 0.7138], ["O", 0.6965, 0.5711, 0.6585], ["O", 0.7611, 0.6073, 0.8194], ["Hf", 0.8811, 0.374, 0.5123], ["O", 0.987, 0.1416, 0.8392], ["Hf", 0.4274, 0.0848, 0.5521], ["O", 0.8685, 0.8834, 0.9829], ["O", 0.0557, 0.0841, 0.5404], ["O", 0.0806, 0.0318, 0.4601], ["O", 0.1898, 0.8546, 0.6649], ["O", 0.3721, 0.376, 0.4534], ["Hf", 0.7356, 0.5248, 0.5937], ["O", 0.8908, 0.8873, 0.447], ["O", 0.3268, 0.9821, 0.5964], ["O", 0.0203, 0.8678, 0.6026], ["O", 0.2897, 0.8198, 0.4593], ["O", 0.4569, 0.7904, 0.7941], ["Hf", 0.6756, 0.3842, 0.6825], ["O", 0.9311, 0.6302, 0.7686], ["O", 0.1217, 0.7813, 0.7349], ["Hf", 0.0721, 0.3051, 0.8259], ["Hf", 0.9385, 0.1342, 0.6858], ["Hf", 0.4139, 0.9529, 0.8203], ["O", 0.8079, 0.9003, 0.5513], ["O", 0.7506, 0.5231, 0.8959], ["Hf", 0.8783, 0.0933, 0.787], ["O", 0.2867, 0.9601, 0.9593], ["O", 0.6416, 0.1315, 0.443], ["Si", 0.2878, 0.8508, 0.5087], ["Hf", 0.393, 0.0189, 0.9147], ["O", 0.7214, 0.1353, 0.8067], ["Hf", 0.4614, 0.9315, 0.6417], ["Hf", 0.9209, 0.0254, 0.579], ["Si", 0.1466, 0.0907, 0.5003], ["O", 0.4123, 0.2556, 0.5692], ["O", 0.0367, 0.3148, 0.6902], ["Hf", 0.1704, 0.2398, 0.7359], ["O", 0.5448, 0.2489, 0.661], ["Si", 0.4273, 0.7128, 0.7521], ["O", 0.6074, 0.3282, 0.8621], ["Hf", 0.3655, 0.4158, 0.5993], ["Si", 0.9106, 0.5827, 0.8194], ["Si", 0.8362, 0.4312, 0.9232], ["Si", 0.4192, 0.7248, 0.9038], ["Hf", 0.7042, 0.6093, 0.7551], ["O", 0.2705, 0.0056, 0.5136], ["O", 0.7928, 0.4634, 0.7289], ["O", 0.4671, 0.1554, 0.9461], ["O", 0.767, 0.7316, 0.4897], ["O", 0.5712, 0.5203, 0.7893], ["O", 0.7391, 0.4546, 0.5368], ["O", 0.1346, 0.3981, 0.7684], ["O", 0.8187, 0.4524, 0.9733], ["O", 0.9529, 0.2324, 0.7564], ["O", 0.3723, 0.3638, 0.981], ["O", 0.1431, 0.663, 0.6224], ["Hf", 0.0951, 0.7209, 0.9], ["O", 0.4082, 0.329, 0.8079], ["O", 0.3438, 0.5469, 0.6583], ["O", 0.2078, 0.2201, 0.4846], ["O", 0.148, 0.343, 0.8807], ["O", 0.8282, 0.253, 0.4714], ["O", 0.4452, 0.8603, 0.8808], ["O", 0.4667, 0.7543, 0.9518], ["O", 0.1886, 0.4828, 0.9522], ["O", 0.1312, 0.6368, 0.4454], ["O", 0.3422, 0.277, 0.7211], ["O", 0.4737, 0.0704, 0.7755], ["Si", 0.7724, 0.7613, 0.5406], ["O", 0.7822, 0.224, 0.6837], ["O", 0.5541, 0.0417, 0.5988], ["Hf", 0.9645, 0.6936, 0.6266], ["O", 0.0283, 0.7251, 0.9566], ["Hf", 0.2298, 0.9317, 0.7207], ["O", 0.0888, 0.8865, 0.8787], ["O", 0.3365, 0.529, 0.5537], ["O", 0.7128, 0.0562, 0.9516], ["O", 0.6467, 0.6973, 0.5602], ["O", 0.4151, 0.8016, 0.5298], ["Hf", 0.6176, 0.5112, 0.8551], ["Hf", 0.7379, 0.8889, 0.6863], ["Hf", 0.4915, 0.1533, 0.7131], ["O", 0.5793, 0.2842, 0.7487], ["O", 0.6044, 0.0221, 0.6855], ["O", 0.8994, 0.7814, 0.6787], ["O", 0.0684, 0.5651, 0.6974], ["O", 0.5322, 0.5313, 0.5999], ["O", 0.6313, 0.6129, 0.9863], ["O", 0.3883, 0.7643, 0.6258], ["O", 0.8662, 0.9959, 0.7272], ["Hf", 0.1226, 0.0043, 0.8337], ["O", 0.7877, 0.1502, 0.5735], ["O", 0.9675, 0.4903, 0.4772], ["Si", 0.0943, 0.3942, 0.9262], ["Hf", 0.5155, 0.6315, 0.6578], ["Hf", 0.9487, 0.8112, 0.7462], ["O", 0.9976, 0.6566, 0.8501], ["O", 0.2857, 0.0411, 0.8634], ["O", 0.5219, 0.0857, 0.8622]]}, "definitions": "The barrier for holes is the channel's valence edge less the insulator's, and that for electrons is the insulator's conduction edge less the channel's. By our own rule, the glass's valence edge passes over one filled level for every 20 anions, which in oxides usually puts it 0.2 to 0.7 eV under the highest, and with nitrogen can put it further. Its conduction edge passes over up to as many empty levels that are spread over fewer than ten atoms.", "run_times": ["r²SCAN and HSE06 on the channel's crystal in our DFT code (8 atoms): 26 s on 16 vCPUs (Intel Xeon).", "melt, quench and vibrations of the glass with PET-MAD, 6 runs (105 atoms): 2,193 to 2,435 s each on 4 vCPUs (AMD EPYC).", "r²SCAN relaxation of the glass in our DFT code, 6 runs (105 atoms): 224 to 977 s each on 16 vCPUs (AMD EPYC, Intel Xeon).", "levels of the glass in our DFT code, once with HSE06 and twice with dielectric-dependent PBE0, 6 runs (105 atoms): 405 to 776 s each on 16 vCPUs (AMD EPYC, Intel Xeon).", "melt and quench of the insulator on the channel with PET-MAD, 10 runs (224 atoms): 800 to 1,470 s each on 16 vCPUs (AMD EPYC, Intel Xeon).", "r²SCAN relaxation of the stack in our DFT code, 10 runs (224 atoms): 174 to 347 s each on 16 vCPUs (AMD EPYC, Intel Xeon)."]}